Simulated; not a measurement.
{"property": "XPS core-level shifts at a defect", "host": "SiGe, ordered as zinc blende (the real alloy is random)", "formula": "SiGe", "space_group": "F-43m", "defect": "Re on a site of Si", "symbol": "Re_Si(-1)", "charge": -1, "series": ["Core-level shifts of the host's atoms around a guest on a site of Si in SiGe, ordered as zinc blende (the real alloy is random)"], "method": "Every value is calculated by DFT, and not measured, in the plane-wave PAW program VASP 6.6.1. The cell has 216 sites, on a lattice from r²SCAN in our DFT code, with one mean-value k-point, a cutoff of 410 eV, a finer grid for the density than usual and the PAW files Ge_GW, Re_pv and Si_GW. The Ge that gets a hole has Ge_d_GW instead, whose d shell is in the valence, both with the hole and without, but not in the relaxation or the table of atoms. The start is the lowest state of this charge in an earlier search of many sites, shapes and spins, in r²SCAN and HSE06. Its relaxation is in the meta-GGA r²SCAN, as a closed shell. That state's bonds, charges and core levels are used to choose at most three atoms, within 5.5 Å of the defect. On that structure, r²SCAN, the screened hybrid HSE06 and the GGA PBEsol give each one's binding energy as the difference of two total energies (ΔSCF), without and with a whole core hole. Its electron leaves the cell, the valence electrons relax, and the atoms and the other core electrons are held. The hole has no spin, and there is no spin–orbit coupling. Such an energy holds a constant of the PAW file, so only its shift is given, from a reference in the same supercell. Our own code aligns each cell with the perfect one by its far atoms' core levels, and takes out the potential of a charged defect's images, as Kumagai and Oba's point charges (Phys. Rev. B 89, 195205) in the crystal's calculated static permittivity. Bader charges are from critic2, with the smooth valence density summed in the whole density's basins, so they can differ from all-electron ones. The warm-ups start from neutral atoms' density, which in a charged cell draws a harmless warning from VASP's mixer (BRMIX).", "definitions": "A positive shift is to a higher binding energy. It's that between two peaks of one sample, with one Fermi level, in the limit of few defects. A defect that moves the Fermi level also moves all the peaks together, which isn't counted. A charged defect's own potential is counted, with no screening by free carriers or by a nearby defect of the other sign. The initial-state part is from the Kohn–Sham core level in the ground state, and the screening part is the rest, which is negative where the electrons screen the hole better than at the reference. The final state is the one that an SCF with a closed shell reached, and there are no satellites, widths or intensities. Few atoms lie beside a dilute defect, so a shift doesn't show that its peak could be seen. A small v is a vacancy.", "lab_check": "This method missed its lab check, whose mark was a mean miss of 25%. On 36 shifts of a host's atom with one or two known bonds changed, r²SCAN's mean miss was 0.63 eV, or 56% of the measured shifts' mean size (59% in HSE06 and 52% in PBEsol). Of the 34 that were measured at 0.3 eV or more, it gave 33 the right sign and 1 almost no shift, but it gave the smaller shift of Si–H in silicon the wrong sign. All are lines of O, C, Si, Ge or As, so no metal's line was checked, and none was measured at a lone defect in a bulk crystal. They are of the same bond at a surface, at an interface or in a film, where its strain, screening and charge differ. Our shift was too large in 13 of the 14 where our defect was charged (mostly O–H), and too small in 15 of the 22 where it was neutral. On 6 shifts between two forms of a guest, mostly in heavily doped or implanted samples, r²SCAN's mean miss was 2.55 eV (89%), with every sign right. Most of that miss is from two shifts in SiO₂ between forms of opposite charge, which it made about 2.5 times too large.", "known_error": "In our tests in r²SCAN, a cell about twice as large moved 35 shifts at 16 charged defects by a mean 0.02 eV (1.5% of their mean size) and at most 0.08, and 12 shifts at 6 neutral ones by a mean 0.04 eV (6%) and at most 0.15, at a deep defect in silicon. A cutoff of 600 eV with harder PAW files for the light elements moved 20 shifts by a mean 0.01 eV (0.7%). Like atoms' core levels in the perfect cells differ by up to 0.04 eV, and mostly by under 0.01, so a shift of under 0.1 eV means little. Searching 47 defects again, with three times the random moves, found a state that was over 0.1 eV lower at 5 of their 154 stable charges (3%), all in oxides.", "notes": ["Re's own line isn't given, as this defect is the reference for Re's other forms in this crystal.", "With one k-point, atoms that should be alike beside a deep defect in silicon can differ in their places and shifts, and the most shifted of them is the one given. This host's narrow gap probably gives it the same error.", "In our tests on a few gas molecules, the frozen core of this PAW file for Si made Si 2p shifts about 10% larger than all-electron ΔSCF's in PySCF with bonds to F or Cl, and about 20% with bonds to O."], "lines": [{"line": "Ge 2p", "atom": "Ge5", "which": "the Ge whose bonds the defect changes most, or one of several such, which is on or near a site of its own, 2.4 Å from the nearest part of the defect", "neighbours_in_r²SCAN": "1 Re at 2.40 Å and 3 Si at 2.41 Å", "against": "the line of Ge in the perfect crystal", "shift_eV": {"r²SCAN": -0.81, "HSE06": -0.82, "PBEsol": -0.74}, "agreement_between_methods": "The three methods agree on the sign. They span 0.08 eV, or 10% of their mean size.", "parts_in_r²SCAN_eV": {"initial_state": -0.75, "screening": -0.06}, "alignment_and_images_included_in_r²SCAN_eV": -0.2, "reference_sites_in_r²SCAN": [{"neighbours": "4 Si at 2.40 Å", "Bader_charge_e": -0.35}]}, {"line": "Si 2p", "atom": "Si12", "which": "of the Si at and around the defect, the one with the largest initial-state shift, which is on or near a site of its own, 3.9 Å from the nearest part of the defect", "neighbours_in_r²SCAN": "4 Ge at 2.40 to 2.41 Å", "against": "the line of Si in the perfect crystal", "shift_eV": {"r²SCAN": -0.38, "HSE06": -0.38, "PBEsol": -0.36}, "agreement_between_methods": "The three methods agree on the sign. They span 0.02 eV, or 5% of their mean size.", "parts_in_r²SCAN_eV": {"initial_state": -0.33, "screening": -0.05}, "alignment_and_images_included_in_r²SCAN_eV": -0.2, "reference_sites_in_r²SCAN": [{"neighbours": "4 Ge at 2.40 Å", "Bader_charge_e": 0.35}]}], "structure_in_r²SCAN": {"shape": "One Re lies on a 4-fold site of Si, with 4 Ge at 2.39 to 2.40 Å.", "largest_force_eV_per_Å": 0.02, "triplet_above_the_closed_shell_at_this_structure_and_k_point_eV": 0.73, "primitive_cell_Å": ["2.7734 -2.7734 0.0000", "-2.7734 0.0000 -2.7734", "2.7734 2.7734 0.0000"], "supercell_matrix": [[3, 6, 3], [3, 0, 3], [3, 0, -3]], "nearest_image_Å": 16.6}, "run_times": ["r²SCAN relaxation in VASP, with core levels and a triplet's single point (216 atoms): 2,153 s on 16 vCPUs (AMD EPYC).", "r²SCAN relaxation of the perfect cell in VASP, with core levels (216 atoms): 697 s on 16 vCPUs (AMD EPYC).", "r²SCAN single point in VASP, and its Bader charges in critic2, 2 runs (216 atoms): 825 to 859 s each on 16 vCPUs (AMD EPYC).", "r²SCAN single points without a core hole and with each, in VASP, from a semilocal warm-up, 4 runs (216 atoms): 925 to 2,083 s each on 16 vCPUs (AMD EPYC, Intel Xeon).", "HSE06 single point without a core hole, in VASP, from a semilocal warm-up, 4 runs (216 atoms): 1,550 to 2,148 s each on 16 vCPUs (AMD EPYC, Intel Xeon).", "HSE06 single point with a core hole, in VASP, from a semilocal warm-up, 4 runs (216 atoms): 1,538 to 2,182 s each on 16 vCPUs (AMD EPYC).", "PBEsol single points without a core hole and with each, in VASP, from a semilocal warm-up, 4 runs (216 atoms): 280 to 550 s each on 16 vCPUs (AMD EPYC, Intel Xeon).", "PBEsol single point without a core hole, in VASP, from a semilocal warm-up (216 atoms): 227 s on 16 vCPUs (Intel Xeon)."]}